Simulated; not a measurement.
{"formula": "Ag2SnTe2S", "space_group": "Cmc2_1", "property": "point defect", "of": {"defect": "Al on Sn's site"}, "method": {"name": "HSE06 supercell at one k-point, with the atoms held where r²SCAN+rVV10 left them after a search in PBEsol, and corrected for its size", "program": "VASP 6.6.1, with our DFT code for the band gap and the permittivities, and pydefect 0.10.1 for the correction"}, "notes": ["Charges from +1 to −1 were calculated, in a supercell of 48 atoms whose images lie 10.3 Å apart. There, at one mean-value k-point, away from Γ, VASP relaxed eight defect structures with PBEsol, and then, with r²SCAN+rVV10, the best at each charge that the defect held. A relaxation stops, often at its first step in the second functional, once it is predicted to gain under 4 meV more in the first or 8 meV in the second, and that gain is counted. One that runs out of steps may have up to 50 meV left. The size correction (after Kumagai and Oba) uses a static permittivity of 12.3 to 13.9 by axis, from our DFT code's perturbation theory with r²SCAN. That functional gives this crystal a direct gap of only 0.28 eV, so the permittivity is a rough one, from a coarse k-mesh that avoids the points of high symmetry.", "Only the nearest neighbours are listed, so longer bonds may be left out.", "The remaining notes are on the crystal's structure and ground state.", "r²SCAN+rVV10 puts Cu's and Ag's filled d levels too high, so such a compound's gap is typically 0.6 to 1.1 eV too narrow, and can close."], "caution": "Some of these results are doubtful; see the notes after them.", "values": {"host_band_gap_eV": 0.59, "stable_charges": [0, -1], "transition_levels": [{"charges": "0/-1", "above_valence_band_eV": null, "below_conduction_band_eV": null}]}, "structure": {"cell": {"a": 13.343, "b": 7.507, "c": 7.085}, "sites": [["Ag", "8b", 0.1448, 0.1743, 0], ["Sn", "4a", 0, 0.3425, 0.4975], ["Te", "8b", 0.1694, 0.1762, 0.6142], ["S", "4a", 0, 0.3503, 0.1368]], "relaxed_in": "r²SCAN+rVV10", "starting_structure": "a calculated one from the Alexandria database"}, "ground_state": {"method": "r²SCAN+rVV10", "program": "our DFT code", "energy_above_hull_meV_per_atom": 72, "magnetic_order": "none"}, "notes_on_the_results": {"notes": ["VASP then ran HSE06 on two of the defect's structures and on the perfect cell, with the atoms held. Those are the states that were stable in r²SCAN or might become so, and the hybrid hasn't tested any other charge. The valence-band top is the perfect cell's highest level, moved by r²SCAN's step from its k-point to the true top, and the gap of 0.6 eV is HSE06's by our DFT code. These values leave out spin–orbit coupling, which narrows the ground state's gap by 0.04 eV.", "A carrier is widely spread in the hybrid. In so small a cell its exchange with itself and the size correction then make its level too deep, so that isn't settled. In our tests such acceptors came out 0.15 to 0.35 eV deeper than measured.", "As the Fermi level rises through the gap, the defect's charge goes from 0 to −1. (0/−1) isn't settled, and came out 0.03 eV above the valence-band top and 0.56 eV below the conduction-band bottom. No positive state was found to be stable in the gap.", "Counting from the valence-band top, the study from r²SCAN+rVV10's energies, in the same gap, has (0/−1) not settled.", "At a charge of −1, it has 2 S at 2.30 to 2.35 Å and 2 Te at 2.57 Å, where Sn had 2 S at 2.51 to 2.56 Å and 2 Te at 2.71 Å. At a charge of 0, with one unpaired electron, it has 2 S at 2.29 to 2.35 Å and 2 Te at 2.58 Å, where Sn had 2 S at 2.51 to 2.56 Å and 2 Te at 2.71 Å.", "At a charge of 0 a carrier has a wide orbital, which in so small a cell gains up to 0.09 eV too much by exchange with itself, so it may be bound that much less.", "Not every starting structure settled in the search for a distortion that traps a hole at a charge of −1, so a lower state at a charge of 0 may have been missed."], "on_the_method": {"known_error": "Only two deep acceptors' levels were checked, which were 0.06 and 0.13 eV deeper than measured."}}, "run_times": {"this_property": ["Our DFT code, r²SCAN single point, 2 runs (12 atoms): 15 s (36 k-points) and 29 s (120 k-points) on 4 vCPUs (AMD EPYC).", "Our DFT code, r²SCAN single point with band energies (12 atoms, 72 k-points, bands at 85 k-points): 23 s on 16 vCPUs (AMD EPYC).", "Our DFT code, r²SCAN single point with band energies, 2 runs (12 atoms, 72 k-points): 23 s (bands at 4 k-points) and 27 s (bands at 12 k-points) on 4 vCPUs (AMD EPYC).", "Our DFT code, HSE06 single point with band energies, 2 runs (12 atoms, 48 k-points): 3.9 min (bands at 3 k-points) and 4.5 min (bands at 4 k-points) on 16 vCPUs (AMD EPYC).", "Our DFT code, HSE06 single point (12 atoms, 48 k-points): 3.8 min on 16 vCPUs (AMD EPYC).", "Our DFT code, r²SCAN single point with band energies (12 atoms, 64 k-points, bands at 4 k-points): 20 s on 4 vCPUs (AMD EPYC).", "Our DFT code, r²SCAN DFPT permittivity and Born charges with their ground state (12 atoms, 3×3×3 k-mesh): 4.3 min on 16 vCPUs (AMD EPYC).", "Our DFT code, r²SCAN DFPT Γ-point phonons with their ground state (12 atoms, 3×3×3 k-mesh): 34 min on 16 vCPUs (AMD EPYC).", "pydefect, finite-size charge corrections, 8 runs: 3 to 4 s each on 4 vCPUs (AMD EPYC), summing to 25 s.", "Its runs, timed or not, include those on the perfect crystal, and the semilocal search for the defect's structures."]}}